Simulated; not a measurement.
{"defect": "interstitial H", "place": "4.9 Å from the electrode's outer plane at interface 1, in the amorphous SiO₂", "stack": "amorphous SiO₂ between Mo(110) electrodes with 1.8 more O per nm²", "series": ["Interstitial H, in a stack of amorphous SiO₂ between Mo(110) electrodes with 1.8 more O per nm², by its depth"], "model": "The clean cell has 210 atoms and an area of 112 Å², with sides of 10.3 and 10.9 Å. It repeats the electrode and the oxide with no vacuum, so it's a shorted capacitor with two interfaces, whose outer planes of metal are 19.5 Å apart. The electrode is 5 atomic planes of bcc Mo(110). It has r²SCAN's lattice. The oxide has 2 O atoms beyond its formula for each interface. The learned potential PET-MAD melted the oxide and cooled it over 19 ps to its bulk's density, with springs that kept the electrode whole, the silica fully bonded and the layers from mixing. r²SCAN took the lowest of 2 such stacks, tried 14 local disturbances on it (none of the last round lowered it by over 0.06 eV), and relaxed its atoms and period. It is one model, and a real interface has many structures. A barrier comes from a straight line through the oxide's inner potentials, extended towards the metal, though in a glass they can bend. ", "method": "Plane-wave PAW DFT, with waves that fade out about a cutoff of 510 eV and end at 561, a shifted 2×2×1 k-mesh and 0.2 eV of Gaussian smearing, extrapolated to none. The meta-GGA r²SCAN and the screened hybrid HSE06 each relaxed all the atoms, and the meta-GGA LAK is a single point on r²SCAN's structures. Each functional's last run had a search for lower electronic states, and a free spin unless a note says otherwise. A hybrid gives the oxide the widest gap of these, and is the least suited to the metal. The learned potential PET-MAD relaxed 36 starts at this site. r²SCAN relaxed 3 of the resulting forms, and then the lowest with its ions moved as for a higher and a lower charge. HSE06 began from r²SCAN's lowest, from any near rival of another charge, and with those moves if a level lay near the Fermi level. Before r²SCAN's lowest form was chosen, another learned potential relaxed 64 distortions of the best so far, and r²SCAN relaxed 1 of the new forms that it gave. The lattice is the clean stack's. Every formation energy includes r²SCAN's step to a 4×4×1 mesh, which is −0.04 eV. The oxide's band edges are its bulk's in the same functional, lined up by the potential at its inner atoms. A glass's lie in the tails of its bands. The cell is neutral, so any charge on the defect comes from the electrodes, whose Fermi level sets it. Every value is for this cell's 8.9 × 10¹³ defects per cm², with no correction to a lone defect. Inside the oxide that density favours smaller charges, lowers a positive defect's levels and raises a negative one's. No value has vibrations or temperature.", "known_errors": "Against 10 measured barriers for electrons, in stacks with stoichiometric interfaces, HSE06 was 1.34 eV off on average (42% of their size), mostly too low. That failed our check, as it did no better between like cases than predicting no change. Against 8 measured barriers for electrons, in stacks with oxidised interfaces, HSE06 was 0.80 eV off on average (25% of their size), mostly too low. That failed our check, as it did no better between like cases than predicting no change. A defect's shift of the barrier had the measured sign in 9 of 9 cases in HSE06, as a median over sites, though 7 of those medians were under 0.1 eV. No formation energy or size of a shift was checked. Where this model's barriers differ from a real gate's, a defect inside the oxide can take another charge there, and its energy differs by about its charge times that. In r²SCAN, doubling the cell's area (at one k-point) lowered the formation energies of charged defects inside the oxide by 0.07 to 0.21 eV in HfO₂ (four cases, averaging 3.5% of their mean size) and by 0.4 to 0.5 eV in SiO₂ (three, 23%). It moved two in amorphous Al₂O₃ by −0.1 and +0.7 eV, the second of which had rebuilt the small cell's glass, and two at an interface by up to 0.06 eV. A harder search, from other random starts, agreed within 0.02 eV in 22 of 23 sampled cases, and lowered one O vacancy in a glass by 1.4 eV (23%). Both used only PET-MAD. Further starts from another learned potential lowered 5 of 50 cases by over 0.1 eV, by a median of 0.4 eV (19%) and up to 4.8, and the method says whether this case had those. No search annealed, so a lower form can still be missed, above all in a glass.", "notes": ["In HSE06 and r²SCAN the bonding also changed over 5 Å from the defect (Mo75–O182, Mo7–O154 and Mo11–O122), which is particular to this model, and the bands' shifts include that dipole. Atoms there moved by up to 0.9 Å, so in another cell the energy could differ by half an eV or more.", "Only places within 3 to 4 Å of one void were tried, and in a glass a search from 1 Å away has ended half an eV apart."], "conventions": "A formation energy exchanges atoms with H₂ molecules. Edges and peaks count from the Fermi level, and the near atoms' places from the defect, with z rising through the oxide from interface 1 to 2. The barrier runs from the Fermi level to the oxide's conduction edge, and HSE06's is for its own relaxed stack. The bands' shift fades towards a far electrode because the two are shorted. A peak is one in the density of Kohn–Sham states on the oxide's atoms near the defect, between −5 and +2.8 eV, and isn't a charge transition level. An orbital of both spins that lay wholly on those atoms would count as two states. The defect's charge state counts from the clean site, and is inferred from the count of electrons, the spin and the electrode's gain of Bader electrons, where those agree. Other charge states are given if they were found within 0.7 eV in r²SCAN, or 0.35 in HSE06. The electrode's gain is a tenth to four fifths of the charge, since the oxide's polarisation offsets part of it, and its outer layer can take part.", "formation_energy_eV": {"HSE06": -1.32, "LAK": -1.63, "r²SCAN": -1.31}, "inferred_charge_state": {"HSE06": "not clear", "LAK": "not clear", "r²SCAN": "not clear"}, "electron_barrier_of_the_clean_interface_eV": {"HSE06": 2.97, "LAK": 2.46, "r²SCAN": 2.7}, "agreement_of_the_functionals": {"formation_energy": "the same sign in all, with a spread of 0.32 eV, or 23% of its mean size"}, "relaxed_structure": {"HSE06": {"bonds_angstrom": {"H211": {"O108": 0.96}}, "new_bonds_between_host_atoms_angstrom": {"Mo75–Si175": 2.74, "Mo75–O182": 2.47, "Mo76–O193": 2.28, "O106–Si171": 1.61}, "broken_bonds_angstrom": {"O106–Si175": 4.01, "O108–Si171": 3.7}, "largest_move_of_a_host_atom_angstrom": {"within 5 Å": 1.64, "beyond": 0.91}, "near_atoms_angstrom": {"H211": [0.0, 0.0, 0.0], "O108": [-0.23, -0.55, 0.76], "O190": [0.24, 0.69, -1.89], "Si116": [-0.29, 0.0, 2.26], "O191": [2.41, -0.36, -1.18], "O146": [-2.69, 1.16, 0.09], "O129": [1.15, 0.68, 2.7], "O106": [1.91, -2.31, 0.62], "O101": [-1.56, 0.99, 2.44], "Si175": [1.67, 0.11, -2.57], "Si161": [-0.91, 1.16, -2.97], "Si150": [3.02, -1.53, -0.25], "O110": [-2.42, 0.81, -2.42], "O177": [-0.61, -1.16, 3.31], "Si167": [-3.38, 0.47, -1.17], "Si107": [-2.94, 1.34, 1.68], "O139": [-1.98, -3.17, -0.16]}}, "r²SCAN": {"bonds_angstrom": {"H211": {"O108": 0.97}}, "new_bonds_between_host_atoms_angstrom": {"Mo7–O154": 2.28, "Mo11–O122": 2.46, "Mo75–Si175": 2.72, "Mo75–O182": 2.43, "Mo76–O193": 2.31, "O106–Si171": 1.61}, "broken_bonds_angstrom": {"O106–Si175": 3.98, "O108–Si171": 3.67}, "largest_move_of_a_host_atom_angstrom": {"within 5 Å": 1.59, "beyond": 0.94}}}, "other_minima_without_the_electronic_search": {"r²SCAN": [{"eV_higher": 1.23, "bonded_to": "one O"}, {"eV_higher": 1.3, "bonded_to": "one O"}, {"eV_higher": 3.54, "bonded_to": "nothing", "spin_in_the_oxide_muB": 1.0}]}, "electrons": {"HSE06": {"oxide_edges_nearest_the_defect_in_the_clean_stack_eV": {"valence": -4.54, "conduction": 2.93}, "those_edges_as_the_layer_of_defects_shifts_them_eV": {"valence": -4.47, "conduction": 3.0}, "peaks_that_it_adds_in_that_gap": [{"eV": -3.69, "state": "filled", "states_on_the_near_atoms": 0.4, "mostly_on": ["Si175", "O190", "O191"]}], "bader_electrons_gained_by_the_electrode": -0.25, "bader_charges": {"H211": 0.65, "O108": -1.47}, "their_changes_from_the_clean_stack": {"O108": 0.19}, "spin_on_the_near_atoms_muB": 0.0, "shift_of_the_oxide's_bands_eV_by_distance_from_that_interface": {"4 Å": 0.01, "8 Å": 0.21, "11 Å": 0.15, "13 Å": 0.08, "16 Å": 0.02}}, "LAK": {"oxide_edges_nearest_the_defect_in_the_clean_stack_eV": {"valence": -3.79, "conduction": 2.43}, "those_edges_as_the_layer_of_defects_shifts_them_eV": {"valence": -3.76, "conduction": 2.46}, "peaks_that_it_adds_in_that_gap": [{"eV": -3.51, "state": "filled", "states_on_the_near_atoms": 0.4, "mostly_on": ["O108", "O101", "Si175", "O129"]}], "bader_electrons_gained_by_the_electrode": -0.3, "bader_charges": {"H211": 0.65, "O108": -1.49}, "their_changes_from_the_clean_stack": {"O108": 0.2}, "spin_on_the_near_atoms_muB": 0.0, "shift_of_the_oxide's_bands_eV_by_distance_from_that_interface": {"4 Å": 0.0, "8 Å": 0.18, "11 Å": 0.11, "14 Å": 0.03, "16 Å": -0.01}}, "r²SCAN": {"oxide_edges_nearest_the_defect_in_the_clean_stack_eV": {"valence": -3.69, "conduction": 2.68}, "those_edges_as_the_layer_of_defects_shifts_them_eV": {"valence": -3.66, "conduction": 2.71}, "peaks_that_it_adds_in_that_gap": "none found", "bader_electrons_gained_by_the_electrode": -0.26, "bader_charges": {"H211": 0.65, "O108": -1.48}, "their_changes_from_the_clean_stack": {"O108": 0.19}, "spin_on_the_near_atoms_muB": 0.0, "shift_of_the_oxide's_bands_eV_by_distance_from_that_interface": {"4 Å": 0.0, "8 Å": 0.18, "11 Å": 0.11, "14 Å": 0.03, "16 Å": -0.01}}}, "run_times": ["search of the defect's forms with the learned potential PET-MAD (211 atoms): 543 s on 16 vCPUs (AMD EPYC).", "relaxation with r²SCAN, 8 runs (210 to 211 atoms): 91 to 963 s each on 16 vCPUs (AMD EPYC).", "single point with r²SCAN, 4 runs (210 to 211 atoms): 262 to 1,043 s each on 16 vCPUs (AMD EPYC, Intel Xeon).", "relaxations with a learned potential, and not DFT (211 atoms): 15 s on one shared H100.", "single point with HSE06, 2 runs (210 atoms): 164 to 191 s each on one H200.", "relaxation with HSE06, 2 runs (210 to 211 atoms): 43 to 53 s each on one H100.", "single point with HSE06 (211 atoms): 174 s on one H100.", "relaxation with HSE06 (210 atoms): 41 s on one H200.", "single point with LAK, 2 runs (210 to 211 atoms): 1,260 to 1,965 s each on 16 vCPUs (AMD EPYC)."]}